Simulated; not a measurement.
{"formula": "Sr2CuAl", "space_group": "R3m", "property": "electric field gradients and quadrupole couplings", "method": {"name": "r²SCAN+rVV10", "program": "dft", "known_error": "These runs use the DFT code's usual PAW data, as the ground state did."}, "notes": ["The gradients are for atoms at rest. Vzz is the tensor's principal value of largest size. A coupling is the size of eQVzz/h, for the isotope's tabulated quadrupole moment Q (Stone, IAEA, INDC(NDS)-0833, 2021). A site's number counts its element's sites in the structure's order.", "The gradients are those of the magnetic state, whose order, uneven filling of the orbitals or slight distortion can give a site a gradient or an asymmetry that the structure's symmetry forbids. Where it makes a site's atoms differ, the largest is given. An NQR line leaves out the hyperfine field of that order, which would split it."], "caution": "Some of these results are doubtful; see the notes after them.", "values": {"sites": {"Sr1": {"Vzz_1e21_V_per_m2": -0.37, "asymmetry": 0.0, "isotope": "87Sr", "quadrupole_coupling_size_MHz": 2.7, "highest_NQR_line_MHz": 0.451}, "Sr2": {"Vzz_1e21_V_per_m2": 0.08, "asymmetry": 0.0, "isotope": "87Sr", "quadrupole_coupling_size_MHz": 0.58, "highest_NQR_line_MHz": 0.097}, "Cu": {"Vzz_1e21_V_per_m2": 5.04, "asymmetry": 0.0, "Vzz_axis": "along c", "isotope": "63Cu", "quadrupole_coupling_size_MHz": 26.8, "highest_NQR_line_MHz": 13.4}, "Al": {"Vzz_1e21_V_per_m2": 2.09, "asymmetry": 0.0, "isotope": "27Al", "quadrupole_coupling_size_MHz": 7.4, "highest_NQR_line_MHz": 2.22}}}, "structure": {"cell": {"a": 4.396, "c": 24.184}, "sites": [["Sr", "3a", 0, 0, 0], ["Sr", "3a", 0, 0, 0.174], ["Cu", "3a", 0, 0, 0.4201], ["Al", "3a", 0, 0, 0.7536]], "relaxed_in": "r²SCAN+rVV10", "starting_structure": "a calculated one from the Alexandria database"}, "ground_state": {"method": "r²SCAN+rVV10", "program": "dft", "energy_above_hull_meV_per_atom": 69, "magnetic_order": "ferromagnetic", "kind_of_order_is_decided_in_this_method": false}, "notes_on_the_results": {"notes": ["At Sr1, Sr2 and Al, a coarser mesh of k-points may change the gradient by up to a quarter, or by 0.04 × 10²¹ V/m² where it is small.", "The remaining notes are on the crystal's structure and ground state.", "The magnetic order is undecided, since no order with opposed spins was tried. DFT often gives a metal weak moments that the real one lacks, so this one's may not be real."]}, "run_times": {"this_property": ["r²SCAN+rVV10 single point with electric field gradients (4 atoms, 8,788 k-points, spin-polarised): 2.1 min on 16 vCPUs (Intel Xeon).", "r²SCAN+rVV10 single point with electric field gradients on a coarser k-mesh as a check (4 atoms, 3,200 k-points, spin-polarised): 7.8 min on 4 vCPUs (Intel Xeon).", "Together these used 66 vCPU-minutes."]}}